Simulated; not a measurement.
{"formula": "C2H6N4O4PRb", "space_group": "Fdd2", "property": "electronic permittivity and Born charges", "method": {"name": "HSE06 perturbation theory, with the ions held, on the structure from r²SCAN+rVV10", "program": "dft", "known_error": "In our tests of HSE06 on 19 crystals without moments, the electronic permittivity was typically 2% from the measured one, and at worst 35% too low, but no tested crystal was molecular or hydrogen-bonded."}, "notes": ["The indices and the reflectance, at normal incidence, hold well below the gap and above the vibrations, and the polarisability is by Clausius and Mossotti's relation. A single permittivity is a mean over directions, and the single index and the reflectance follow from the mean electronic permittivity. The principal indices are listed lowest first, and the birefringence is their spread.", "Tensors have x along a and y in the plane of a and b, and a Born tensor is that of the atom at its site's listed position, with a row for each direction of the field. An element's sites are numbered in the structure's order.", "The structure's stability wasn't tested in HSE06.", "The remaining notes are on the crystal's structure and ground state.", "The gap in r²SCAN+rVV10 is typically 20 to 30% too narrow, by our tests."], "structure": {"cell": {"a": 10.609, "b": 12.538, "c": 11.061}, "sites": [["Rb", "8a", 0, 0, -0.0008], ["C", "16b", 0.0845, 0.1375, 0.7157], ["P", "8a", 0, 0, 0.3196], ["O", "16b", 0.0129, 0.3608, 0.2801], ["O", "16b", 0.0295, 0.1008, 0.253], ["N", "16b", 0.0984, 0.2978, 0.9512], ["N", "16b", 0.1247, 0.229, 0.6607], ["H", "16b", 0.0312, 0.2929, 0.8866], ["H", "16b", 0.0715, 0.2941, 0.6839], ["H", "16b", 0.1113, 0.4792, 0.2317]], "relaxed_in": "r²SCAN+rVV10", "starting_structure": "a calculated one from the Materials Project"}, "values": {"electronic_permittivity": 2.49, "refractive_index": 1.58, "principal_refractive_indices": [1.523, 1.575, 1.637], "birefringence": 0.114, "reflectance_below_the_gap": 0.05, "electronic_polarisability_Å3_per_formula_unit": 14.6, "electronic_permittivity_tensor": [[2.48, 0, 0], [0, 2.68, 0], [0, 0, 2.32]], "born_charges_e": [{"site": "Rb", "mean": 1.33, "tensor": [[1.41, 0.09, 0], [-0.05, 1.23, 0], [0, 0, 1.34]]}, {"site": "C", "mean": 1.92, "tensor": [[1.91, 0.23, -1.12], [-0.13, 2.67, -0.5], [-0.96, -0.44, 1.16]]}, {"site": "P", "mean": 3.21, "tensor": [[3.36, -0.4, 0], [-0.79, 3.17, 0], [0, 0, 3.1]]}, {"site": "O1", "mean": -1.45, "tensor": [[-1.87, -0.21, -0.71], [-0.25, -1.28, -0.02], [-0.66, 0, -1.2]]}, {"site": "O2", "mean": -1.56, "tensor": [[-1.25, 0.18, 0.04], [0.11, -1.95, 0.43], [0.09, 0.53, -1.47]]}, {"site": "N1", "mean": -1.08, "tensor": [[-0.97, -0.14, -0.04], [-0.37, -1.59, 0.08], [-0.07, -0.1, -0.69]]}, {"site": "N2", "mean": -1.56, "tensor": [[-1.5, -0.52, 0.68], [-0.5, -1.91, 0.56], [0.51, 0.36, -1.26]]}, {"site": "H1", "mean": 0.43, "tensor": [[0.42, -0.06, 0.01], [0.03, 0.38, 0.01], [0.06, 0.06, 0.5]]}, {"site": "H2", "mean": 0.51, "tensor": [[0.41, -0.34, -0.03], [-0.37, 0.74, 0.28], [-0.09, 0.32, 0.4]]}, {"site": "H3", "mean": 0.52, "tensor": [[0.47, 0.37, -0.03], [0.31, 0.75, -0.24], [0.04, -0.06, 0.34]]}]}, "ground_state": {"method": "r²SCAN+rVV10", "program": "dft", "energy_above_hull_meV_per_atom": 21, "magnetic_order": "none"}, "run_times": {"this_property": ["HSE06 single point (36 atoms, 2×2×2 k-mesh): 17 s on 16 vCPUs (Intel Xeon).", "HSE06 DFPT permittivity and Born charges with their ground state (36 atoms, 2×2×2 k-mesh, further k-points of its own for the field's response): 45 s on 16 vCPUs (AMD EPYC).", "Together these used 17 vCPU-minutes."]}}